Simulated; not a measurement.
{"material": "amorphous Ga₀.₈Y₀.₂O₁.₅ on GaN", "family": "amorphous insulators on GaN and silicon carbide", "design": {"channel": "GaN", "host": "Ga", "guest": "Y", "share": 0.2, "nitrogen": 0}, "what": "one periodic stack of amorphous Ga₀.₈Y₀.₂O₁.₅ and GaN(0001), with two interfaces", "formula": "Ga160Y10H18N120O84", "method": "Quenched from the melt with the learned potential PET-MAD, and partly relaxed in r²SCAN with the channel's inner planes held. The barriers use this stack's line-up, HSE06 edges for the channel, and dielectric-dependent PBE0 edges for the vibrating glass. The channel is two mirrored halves, whose backs are capped with hydrogen and face each other across a gap.", "check_against_measurements": {"summary": "Barriers for holes were compared with 18 photoemission values from three groups, mostly of simple oxides on GaN. A change of insulator within one group's values was 0.63 eV off, against 1.03 eV for predicting no change, but among the metal oxides alone it was hardly better than predicting no change. Barriers for electrons failed the same check (1.6 eV off, no better than no change), and oxynitrides, the interface's own dipole and the other properties are unchecked.", "properties": {"barrier for holes": {"bar": "missed, with an error in a change of 0.63 eV, where 0.5 was allowed and predicting no change gives 1.03", "least_change_taken_as_resolved": "0.65 eV"}}, "failed": {"barrier for electrons": "an error in a change of 1.63 eV, against a bar of 0.50 and 1.60 for predicting no change"}}, "known_limit": "Against 12 measured cases on GaN and SiC, ten of this method's conduction edges were within about 0.8 eV, as often high as low. MgO's was about 3 eV too low, and that of an oxide of Al and Ti 1.5 eV too high. So a change in the barrier for electrons between insulators was no better than predicting none.", "caveats": ["By our own rule, a cell is partly crystallised if its cations' strongest Bragg peak is over half a perfect crystal's. Glassy ones have 0.15 to 0.4 of it, and some lie between.", "The hybrid's gaps of these glasses can miss those of real films by about 2 eV either way. Silica's is 9.9 eV against a measured 8.9 (Afanas'ev and Stesmans, 2000), and MgO's barriers on GaN are 2.3 eV for holes and 0.1 for electrons, against a measured 1.2 and 2.8 (Supardan and colleagues, 2019)."], "against_photoemission": "This very pair wasn't compared. In the check's Ga₂O₃ on GaN, the insulator's conduction edge over the channel's valence edge is 0.38 eV below one group's measured value, and the barrier for holes is within 0.1 eV of one group's measured value. This design may miss by another amount.", "quench_ps": 13.8, "partly_crystallised": false, "strongest_bragg_peak_of_the_cations": 0.369, "barriers_ev": {"electrons": 1.324, "holes": 0.429}, "r2scan_gap_at_one_k_point_ev": 1.833, "largest_force_left_ev_angstrom": 0.074, "structure_from_learned_potential": {"lattice_angstrom": [[9.567, 5.524, 0.0], [-9.567, 5.524, 0.0], [0.0, 0.0, 48.023]], "sites_fractional": [["Ga", 0.0017, 0.501, 0.5813], ["Ga", 0.1647, 0.8329, 0.5818], ["Ga", 0.9974, 0.0002, 0.5844], ["Ga", 0.1674, 0.333, 0.5844], ["Ga", 0.3339, 0.6661, 0.5827], ["Ga", 0.3291, 0.161, 0.5839], ["Ga", 0.5008, 0.4949, 0.5842], ["Ga", 0.6675, 0.8295, 0.5826], ["Ga", 0.5011, 0.9968, 0.5848], ["Ga", 0.6605, 0.3225, 0.5836], ["Ga", 0.828, 0.663, 0.5859], ["Ga", 0.8384, 0.1695, 0.5847], ["N", 0.1681, 0.6683, 0.5695], ["N", 0.3356, 0.9984, 0.571], ["N", 0.1644, 0.1633, 0.5704], ["N", 0.3361, 0.5005, 0.5708], ["N", 0.5015, 0.8327, 0.5705], ["N", 0.4965, 0.3257, 0.5704], ["N", 0.6647, 0.6621, 0.5703], ["N", 0.8328, 0.0008, 0.5712], ["N", 0.6683, 0.1614, 0.5711], ["N", 0.8288, 0.4959, 0.5718], ["N", 0.9944, 0.8303, 0.5714], ["N", 0.0016, 0.3334, 0.5702], ["Ga", 0.1673, 0.667, 0.5293], ["Ga", 0.3344, 0.0006, 0.5301], ["Ga", 0.1664, 0.1663, 0.5302], ["Ga", 0.3339, 0.4999, 0.5303], ["Ga", 0.5003, 0.8336, 0.53], ["Ga", 0.4993, 0.3323, 0.53], ["Ga", 0.6663, 0.6656, 0.53], ["Ga", 0.8337, 0.0006, 0.5303], ["Ga", 0.6671, 0.1658, 0.5303], ["Ga", 0.8321, 0.4998, 0.5305], ["Ga", 0.9983, 0.8328, 0.5304], ["Ga", 0.0004, 0.3327, 0.5299], ["N", 0.0, 0.5, 0.5168], ["N", 0.1667, 0.8333, 0.5168], ["N", 0.0, 0.0, 0.5168], ["N", 0.1667, 0.3333, 0.5168], ["N", 0.3333, 0.6667, 0.5168], ["N", 0.3333, 0.1667, 0.5168], ["N", 0.5, 0.5, 0.5168], ["N", 0.6667, 0.8333, 0.5168], ["N", 0.5, 0.0, 0.5168], ["N", 0.6667, 0.3333, 0.5168], ["N", 0.8333, 0.6667, 0.5168], ["N", 0.8333, 0.1667, 0.5168], ["Ga", 0.0, 0.5, 0.4761], ["Ga", 0.1667, 0.8333, 0.4761], ["Ga", 0.0, 0.0, 0.4761], ["Ga", 0.1667, 0.3333, 0.4761], ["Ga", 0.3333, 0.6667, 0.4761], ["Ga", 0.3333, 0.1667, 0.4761], ["Ga", 0.5, 0.5, 0.4761], ["Ga", 0.6667, 0.8333, 0.4761], ["Ga", 0.5, 0.0, 0.4761], ["Ga", 0.6667, 0.3333, 0.4761], ["Ga", 0.8333, 0.6667, 0.4761], ["Ga", 0.8333, 0.1667, 0.4761], ["N", 0.1667, 0.6667, 0.4628], ["N", 0.3333, 1.0, 0.4628], ["N", 0.1667, 0.1667, 0.4628], ["N", 0.3333, 0.5, 0.4628], ["N", 0.5, 0.8333, 0.4628], ["N", 0.5, 0.3333, 0.4628], ["N", 0.6667, 0.6667, 0.4628], ["N", 0.8333, 1.0, 0.4628], ["N", 0.6667, 0.1667, 0.4628], ["N", 0.8333, 0.5, 0.4628], ["N", 0.0, 0.8333, 0.4628], ["N", 1.0, 0.3333, 0.4628], ["Ga", 0.1667, 0.6667, 0.422], ["Ga", 0.3333, 1.0, 0.422], ["Ga", 0.1667, 0.1667, 0.422], ["Ga", 0.3333, 0.5, 0.422], ["Ga", 0.5, 0.8333, 0.422], ["Ga", 0.5, 0.3333, 0.422], ["Ga", 0.6667, 0.6667, 0.422], ["Ga", 0.8333, 1.0, 0.422], ["Ga", 0.6667, 0.1667, 0.422], ["Ga", 0.8333, 0.5, 0.422], ["Ga", 0.0, 0.8333, 0.422], ["Ga", 1.0, 0.3333, 0.422], ["N", 0.0, 0.5, 0.4087], ["N", 0.1667, 0.8333, 0.4087], ["N", 0.0, 0.0, 0.4087], ["N", 0.1667, 0.3333, 0.4087], ["N", 0.3333, 0.6667, 0.4087], ["N", 0.3333, 0.1667, 0.4087], ["N", 0.5, 0.5, 0.4087], ["N", 0.6667, 0.8333, 0.4087], ["N", 0.5, 0.0, 0.4087], ["N", 0.6667, 0.3333, 0.4087], ["N", 0.8333, 0.6667, 0.4087], ["N", 0.8333, 0.1667, 0.4087], ["Ga", 0.0, 0.5, 0.3679], ["Ga", 0.1667, 0.8333, 0.3679], ["Ga", 0.0, 0.0, 0.3679], ["Ga", 0.1667, 0.3333, 0.3679], ["Ga", 0.3333, 0.6667, 0.3679], ["Ga", 0.3333, 0.1667, 0.3679], ["Ga", 0.5, 0.5, 0.3679], ["Ga", 0.6667, 0.8333, 0.3679], ["Ga", 0.5, 0.0, 0.3679], ["Ga", 0.6667, 0.3333, 0.3679], ["Ga", 0.8333, 0.6667, 0.3679], ["Ga", 0.8333, 0.1667, 0.3679], ["N", 0.1667, 0.6667, 0.3546], ["N", 0.3333, 1.0, 0.3546], ["N", 0.1667, 0.1667, 0.3546], ["N", 0.3333, 0.5, 0.3546], ["N", 0.5, 0.8333, 0.3546], ["N", 0.5, 0.3333, 0.3546], ["N", 0.6667, 0.6667, 0.3546], ["N", 0.8333, 1.0, 0.3546], ["N", 0.6667, 0.1667, 0.3546], ["N", 0.8333, 0.5, 0.3546], ["N", 0.0, 0.8333, 0.3546], ["N", 1.0, 0.3333, 0.3546], ["H", 0.3333, 1.0, 0.3334], ["H", 0.1667, 0.1667, 0.3334], ["H", 0.3333, 0.5, 0.3334], ["H", 0.5, 0.8333, 0.3334], ["H", 0.6667, 0.6667, 0.3334], ["H", 0.6667, 0.1667, 0.3334], ["H", 0.8333, 0.5, 0.3334], ["H", 0.0, 0.8333, 0.3334], ["H", 1.0, 0.3333, 0.3334], ["Ga", 0.0086, 0.5019, 0.0035], ["Ga", 0.174, 0.8321, 0.0004], ["Ga", 0.0059, 0.9987, 0.9996], ["Ga", 0.1729, 0.3339, 0.997], ["Ga", 0.3385, 0.6684, 0.999], ["Ga", 0.3332, 0.1622, 0.9984], ["Ga", 0.5038, 0.4971, 0.0002], ["Ga", 0.6719, 0.8281, 0.0013], ["Ga", 0.5085, 0.0035, 0.0037], ["Ga", 0.6737, 0.3332, 0.0008], ["Ga", 0.8371, 0.662, 0.9989], ["Ga", 0.8398, 0.1645, 0.0014], ["N", 0.1764, 0.6704, 0.0147], ["N", 0.3376, 0.0009, 0.014], ["N", 0.1691, 0.167, 0.0126], ["N", 0.3377, 0.5011, 0.0124], ["N", 0.5062, 0.8319, 0.0134], ["N", 0.5021, 0.3277, 0.0123], ["N", 0.6717, 0.6616, 0.0137], ["N", 0.839, 0.9966, 0.0136], ["N", 0.6759, 0.1695, 0.0147], ["N", 0.8375, 0.4998, 0.0141], ["N", 0.0037, 0.8302, 0.0119], ["N", 0.0067, 0.3312, 0.0133], ["Ga", 0.1689, 0.6681, 0.0547], ["Ga", 0.3332, 0.0007, 0.0544], ["Ga", 0.1671, 0.1674, 0.0534], ["Ga", 0.3334, 0.5, 0.0534], ["Ga", 0.5002, 0.832, 0.0543], ["Ga", 0.4997, 0.332, 0.0536], ["Ga", 0.6674, 0.6655, 0.0542], ["Ga", 0.8343, 0.9995, 0.0543], ["Ga", 0.6684, 0.1678, 0.0549], ["Ga", 0.8334, 0.5004, 0.0545], ["Ga", 0.0002, 0.8327, 0.0535], ["Ga", 0.0016, 0.3326, 0.0541], ["N", 0.0, 0.5, 0.0674], ["N", 0.1667, 0.8333, 0.0674], ["N", 0.0, 0.0, 0.0674], ["N", 0.1667, 0.3333, 0.0674], ["N", 0.3333, 0.6667, 0.0674], ["N", 0.3333, 0.1667, 0.0674], ["N", 0.5, 0.5, 0.0674], ["N", 0.6667, 0.8333, 0.0674], ["N", 0.5, 0.0, 0.0674], ["N", 0.6667, 0.3333, 0.0674], ["N", 0.8333, 0.6667, 0.0674], ["N", 0.8333, 0.1667, 0.0674], ["Ga", 0.0, 0.5, 0.1082], ["Ga", 0.1667, 0.8333, 0.1082], ["Ga", 0.0, 0.0, 0.1082], ["Ga", 0.1667, 0.3333, 0.1082], ["Ga", 0.3333, 0.6667, 0.1082], ["Ga", 0.3333, 0.1667, 0.1082], ["Ga", 0.5, 0.5, 0.1082], ["Ga", 0.6667, 0.8333, 0.1082], ["Ga", 0.5, 0.0, 0.1082], ["Ga", 0.6667, 0.3333, 0.1082], ["Ga", 0.8333, 0.6667, 0.1082], ["Ga", 0.8333, 0.1667, 0.1082], ["N", 0.1667, 0.6667, 0.1215], ["N", 0.3333, 1.0, 0.1215], ["N", 0.1667, 0.1667, 0.1215], ["N", 0.3333, 0.5, 0.1215], ["N", 0.5, 0.8333, 0.1215], ["N", 0.5, 0.3333, 0.1215], ["N", 0.6667, 0.6667, 0.1215], ["N", 0.8333, 1.0, 0.1215], ["N", 0.6667, 0.1667, 0.1215], ["N", 0.8333, 0.5, 0.1215], ["N", 0.0, 0.8333, 0.1215], ["N", 1.0, 0.3333, 0.1215], ["Ga", 0.1667, 0.6667, 0.1622], ["Ga", 0.3333, 1.0, 0.1622], ["Ga", 0.1667, 0.1667, 0.1622], ["Ga", 0.3333, 0.5, 0.1622], ["Ga", 0.5, 0.8333, 0.1622], ["Ga", 0.5, 0.3333, 0.1622], ["Ga", 0.6667, 0.6667, 0.1622], ["Ga", 0.8333, 1.0, 0.1622], ["Ga", 0.6667, 0.1667, 0.1622], ["Ga", 0.8333, 0.5, 0.1622], ["Ga", 0.0, 0.8333, 0.1622], ["Ga", 1.0, 0.3333, 0.1622], ["N", 0.0, 0.5, 0.1756], ["N", 0.1667, 0.8333, 0.1756], ["N", 0.0, 0.0, 0.1756], ["N", 0.1667, 0.3333, 0.1756], ["N", 0.3333, 0.6667, 0.1756], ["N", 0.3333, 0.1667, 0.1756], ["N", 0.5, 0.5, 0.1756], ["N", 0.6667, 0.8333, 0.1756], ["N", 0.5, 0.0, 0.1756], ["N", 0.6667, 0.3333, 0.1756], ["N", 0.8333, 0.6667, 0.1756], ["N", 0.8333, 0.1667, 0.1756], ["Ga", 0.0, 0.5, 0.2163], ["Ga", 0.1667, 0.8333, 0.2163], ["Ga", 0.0, 0.0, 0.2163], ["Ga", 0.1667, 0.3333, 0.2163], ["Ga", 0.3333, 0.6667, 0.2163], ["Ga", 0.3333, 0.1667, 0.2163], ["Ga", 0.5, 0.5, 0.2163], ["Ga", 0.6667, 0.8333, 0.2163], ["Ga", 0.5, 0.0, 0.2163], ["Ga", 0.6667, 0.3333, 0.2163], ["Ga", 0.8333, 0.6667, 0.2163], ["Ga", 0.8333, 0.1667, 0.2163], ["N", 0.1667, 0.6667, 0.2297], ["N", 0.3333, 1.0, 0.2297], ["N", 0.1667, 0.1667, 0.2297], ["N", 0.3333, 0.5, 0.2297], ["N", 0.5, 0.8333, 0.2297], ["N", 0.5, 0.3333, 0.2297], ["N", 0.6667, 0.6667, 0.2297], ["N", 0.8333, 1.0, 0.2297], ["N", 0.6667, 0.1667, 0.2297], ["N", 0.8333, 0.5, 0.2297], ["N", 0.0, 0.8333, 0.2297], ["N", 1.0, 0.3333, 0.2297], ["H", 0.3333, 1.0, 0.2509], ["H", 0.1667, 0.1667, 0.2509], ["H", 0.3333, 0.5, 0.2509], ["H", 0.5, 0.8333, 0.2509], ["H", 0.6667, 0.6667, 0.2509], ["H", 0.6667, 0.1667, 0.2509], ["H", 0.8333, 0.5, 0.2509], ["H", 0.0, 0.8333, 0.2509], ["H", 1.0, 0.3333, 0.2509], ["Y", 0.4623, 0.5087, 0.7016], ["O", 0.7767, 0.5761, 0.8228], ["Ga", 0.0469, 0.0422, 0.8323], ["O", 0.6228, 0.7176, 0.7205], ["Y", 0.7234, 0.4208, 0.7045], ["Ga", 0.8753, 0.0485, 0.6487], ["O", 0.8228, 0.4261, 0.6606], ["O", 0.8687, 0.1944, 0.6239], ["O", 0.5639, 0.9526, 0.8004], ["O", 0.5758, 0.2086, 0.6798], ["O", 0.4153, 0.2176, 0.9054], ["O", 0.9761, 0.316, 0.8619], ["O", 0.8465, 0.3236, 0.7168], ["Ga", 0.5097, 0.8244, 0.6381], ["O", 0.4259, 0.7419, 0.7577], ["O", 0.978, 0.8965, 0.7285], ["Ga", 0.7444, 0.543, 0.8628], ["O", 0.1739, 0.7681, 0.7261], ["O", 0.5833, 0.5637, 0.8571], ["Ga", 0.2321, 0.8544, 0.6929], ["O", 0.9514, 0.4473, 0.8034], ["Ga", 0.1628, 0.9886, 0.9434], ["O", 0.3014, 0.153, 0.9603], ["Ga", 0.5804, 0.7051, 0.7577], ["O", 0.7066, 0.0392, 0.663], ["Ga", 0.6393, 0.6281, 0.8204], ["O", 0.0525, 0.3914, 0.6702], ["O", 0.1575, 0.8347, 0.6207], ["Y", 0.3756, 0.3449, 0.9311], ["O", 0.3162, 0.4802, 0.906], ["O", 0.428, 0.9264, 0.9135], ["O", 0.1948, 0.2128, 0.8267], ["Y", 0.4526, 0.8422, 0.8428], ["O", 0.1932, 0.3562, 0.959], ["O", 0.5288, 0.7204, 0.6666], ["O", 0.5215, 0.0185, 0.9655], ["O", 0.7041, 0.8152, 0.9635], ["O", 0.717, 0.4346, 0.7654], ["O", 0.1283, 0.9314, 0.6745], ["O", 0.8209, 0.8706, 0.6696], ["O", 0.1655, 0.6888, 0.6724], ["O", 0.4231, 0.5082, 0.7476], ["O", 0.1122, 0.0937, 0.7667], ["Ga", 0.2715, 0.5275, 0.7523], ["Ga", 0.6789, 0.1624, 0.9469], ["O", 0.7396, 0.3883, 0.8727], ["O", 0.8801, 0.7174, 0.8746], ["Ga", 0.6915, 0.7075, 0.6502], ["O", 0.9067, 0.6081, 0.7143], ["O", 0.0303, 0.5209, 0.6192], ["Ga", 0.869, 0.493, 0.9473], ["O", 0.521, 0.4984, 0.9622], ["Y", 0.0579, 0.5262, 0.7068], ["Ga", 0.8387, 0.9858, 0.947], ["Ga", 0.3313, 0.3252, 0.6353], ["O", 0.8216, 0.1319, 0.9629], ["Ga", 0.2222, 0.2559, 0.7909], ["Y", 0.1699, 0.5052, 0.9347], ["O", 0.2028, 0.8596, 0.9617], ["Ga", 0.1703, 0.6832, 0.6358], ["O", 0.7882, 0.6407, 0.6239], ["Ga", 0.6193, 0.9776, 0.8983], ["O", 0.6867, 0.0201, 0.8608], ["O", 0.7739, 0.9562, 0.9124], ["O", 0.3542, 0.6056, 0.8482], ["O", 0.3168, 0.0664, 0.7206], ["Ga", 0.0064, 0.7445, 0.739], ["Ga", 0.6689, 0.6494, 0.9446], ["Y", 0.7544, 0.8194, 0.8768], ["Ga", 0.2784, 0.086, 0.7563], ["O", 0.6474, 0.5408, 0.671], ["O", 0.3801, 0.2572, 0.7753], ["Ga", 0.9096, 0.4186, 0.8808], ["O", 0.0849, 0.899, 0.826], ["O", 0.003, 0.9898, 0.9594], ["Ga", 0.694, 0.461, 0.641], ["Ga", 0.622, 0.1416, 0.6486], ["O", 0.5312, 0.3791, 0.7234], ["Ga", 0.8476, 0.5309, 0.792], ["O", 0.5148, 0.989, 0.6241], ["O", 0.9009, 0.0824, 0.8174], ["O", 0.9519, 0.4547, 0.9181], ["O", 0.5878, 0.5852, 0.7847], ["O", 0.346, 0.9464, 0.8629], ["Y", 0.1403, 0.5106, 0.835], ["Ga", 0.4582, 0.9183, 0.7684], ["Y", 0.6218, 0.8884, 0.7001], ["O", 0.2259, 0.7366, 0.8205], ["Ga", 0.9337, 0.3684, 0.643], ["O", 0.994, 0.7137, 0.7772], ["O", 0.2245, 0.4462, 0.712], ["Ga", 0.144, 0.9824, 0.6376], ["O", 0.0987, 0.5144, 0.7516], ["O", 0.5814, 0.0486, 0.7372], ["O", 0.0272, 0.5288, 0.9664], ["O", 0.628, 0.6267, 0.9086], ["O", 0.6627, 0.8208, 0.6211], ["O", 0.3179, 0.3343, 0.6725], ["Ga", 0.7882, 0.1644, 0.735], ["Ga", 0.5407, 0.4186, 0.7616], ["Ga", 0.4809, 0.0881, 0.7083], ["O", 0.3001, 0.1442, 0.6232], ["O", 0.1739, 0.9431, 0.9075], ["O", 0.0631, 0.5897, 0.8679], ["O", 0.7566, 0.8768, 0.7709], ["O", 0.0238, 0.1214, 0.6763], ["O", 0.1852, 0.3369, 0.6215], ["Ga", 0.8753, 0.1303, 0.8551], ["O", 0.4242, 0.9212, 0.6886], ["Ga", 0.7305, 0.9482, 0.804], ["O", 0.8281, 0.0308, 0.7209], ["Ga", 0.3686, 0.8674, 0.9482], ["Y", 0.1062, 0.8039, 0.8671], ["Ga", 0.922, 0.0064, 0.7521], ["Ga", 0.4487, 0.5922, 0.88], ["Ga", 0.9817, 0.9466, 0.6921], ["O", 0.6732, 0.8032, 0.8295], ["O", 0.8984, 0.1852, 0.7654], ["O", 0.8227, 0.6295, 0.959], ["O", 0.3047, 0.9497, 0.7759], ["Ga", 0.3716, 0.0465, 0.895], ["O", 0.3359, 0.702, 0.621], ["O", 0.7128, 0.3314, 0.9623], ["Ga", 0.1535, 0.8232, 0.7997], ["O", 0.3345, 0.6932, 0.96], ["O", 0.6859, 0.1569, 0.9105], ["O", 0.9559, 0.0192, 0.8657], ["Ga", 0.148, 0.3106, 0.6833], ["O", 0.5294, 0.7879, 0.8833], ["O", 0.9912, 0.9967, 0.6235], ["O", 0.6419, 0.2892, 0.6222], ["O", 0.5052, 0.4575, 0.6217], ["Ga", 0.0038, 0.3673, 0.7763], ["O", 0.1891, 0.404, 0.7863]]}, "structure_after_r2scan": {"lattice_angstrom": [[9.567, 5.524, 0.0], [-9.567, 5.524, 0.0], [0.0, 0.0, 48.023]], "sites_fractional": [["Ga", 0.9981, 0.5013, 0.5815], ["Ga", 0.1623, 0.8345, 0.5821], ["Ga", 0.9946, 0.0018, 0.5846], ["Ga", 0.1652, 0.3342, 0.5846], ["Ga", 0.3299, 0.6664, 0.5829], ["Ga", 0.3269, 0.1631, 0.5845], ["Ga", 0.4991, 0.496, 0.5845], ["Ga", 0.6636, 0.8301, 0.5829], ["Ga", 0.4982, 0.9989, 0.585], ["Ga", 0.6589, 0.3247, 0.5843], ["Ga", 0.8261, 0.6655, 0.5863], ["Ga", 0.8362, 0.171, 0.585], ["N", 0.1647, 0.6689, 0.5696], ["N", 0.333, 0.0003, 0.5712], ["N", 0.1626, 0.1648, 0.5705], ["N", 0.3348, 0.502, 0.571], ["N", 0.4979, 0.834, 0.5707], ["N", 0.4949, 0.3268, 0.5706], ["N", 0.6626, 0.6636, 0.5704], ["N", 0.8295, 0.0015, 0.5714], ["N", 0.6661, 0.1633, 0.5714], ["N", 0.826, 0.4976, 0.5718], ["N", 0.9924, 0.832, 0.5713], ["N", 0.9998, 0.3348, 0.5702], ["Ga", 0.1669, 0.6672, 0.5294], ["Ga", 0.3341, 0.0009, 0.5303], ["Ga", 0.1663, 0.1665, 0.5303], ["Ga", 0.3339, 0.5001, 0.5304], ["Ga", 0.4998, 0.8338, 0.5302], ["Ga", 0.4991, 0.3323, 0.5303], ["Ga", 0.6661, 0.6657, 0.5302], ["Ga", 0.8333, 0.0007, 0.5305], ["Ga", 0.6669, 0.1662, 0.5305], ["Ga", 0.8315, 0.5001, 0.5307], ["Ga", 0.9979, 0.833, 0.5305], ["Ga", 0.0003, 0.333, 0.53], ["N", 0.0, 0.5, 0.5168], ["N", 0.1667, 0.8333, 0.5168], ["N", 0.0, 0.0, 0.5168], ["N", 0.1667, 0.3333, 0.5168], ["N", 0.3333, 0.6667, 0.5168], ["N", 0.3333, 0.1667, 0.5168], ["N", 0.5, 0.5, 0.5168], ["N", 0.6667, 0.8333, 0.5168], ["N", 0.5, 0.0, 0.5168], ["N", 0.6667, 0.3333, 0.5168], ["N", 0.8333, 0.6667, 0.5168], ["N", 0.8333, 0.1667, 0.5168], ["Ga", 0.0, 0.5, 0.4761], ["Ga", 0.1667, 0.8333, 0.4761], ["Ga", 0.0, 0.0, 0.4761], ["Ga", 0.1667, 0.3333, 0.4761], ["Ga", 0.3333, 0.6667, 0.4761], ["Ga", 0.3333, 0.1667, 0.4761], ["Ga", 0.5, 0.5, 0.4761], ["Ga", 0.6667, 0.8333, 0.4761], ["Ga", 0.5, 0.0, 0.4761], ["Ga", 0.6667, 0.3333, 0.4761], ["Ga", 0.8333, 0.6667, 0.4761], ["Ga", 0.8333, 0.1667, 0.4761], ["N", 0.1667, 0.6667, 0.4628], ["N", 0.3333, 1.0, 0.4628], ["N", 0.1667, 0.1667, 0.4628], ["N", 0.3333, 0.5, 0.4628], ["N", 0.5, 0.8333, 0.4628], ["N", 0.5, 0.3333, 0.4628], ["N", 0.6667, 0.6667, 0.4628], ["N", 0.8333, 1.0, 0.4628], ["N", 0.6667, 0.1667, 0.4628], ["N", 0.8333, 0.5, 0.4628], ["N", 0.0, 0.8333, 0.4628], ["N", 1.0, 0.3333, 0.4628], ["Ga", 0.1667, 0.6667, 0.422], ["Ga", 0.3333, 1.0, 0.422], ["Ga", 0.1667, 0.1667, 0.422], ["Ga", 0.3333, 0.5, 0.422], ["Ga", 0.5, 0.8333, 0.422], ["Ga", 0.5, 0.3333, 0.422], ["Ga", 0.6667, 0.6667, 0.422], ["Ga", 0.8333, 1.0, 0.422], ["Ga", 0.6667, 0.1667, 0.422], ["Ga", 0.8333, 0.5, 0.422], ["Ga", 0.0, 0.8333, 0.422], ["Ga", 1.0, 0.3333, 0.422], ["N", 0.0, 0.5, 0.4087], ["N", 0.1667, 0.8333, 0.4087], ["N", 0.0, 0.0, 0.4087], ["N", 0.1667, 0.3333, 0.4087], ["N", 0.3333, 0.6667, 0.4087], ["N", 0.3333, 0.1667, 0.4087], ["N", 0.5, 0.5, 0.4087], ["N", 0.6667, 0.8333, 0.4087], ["N", 0.5, 0.0, 0.4087], ["N", 0.6667, 0.3333, 0.4087], ["N", 0.8333, 0.6667, 0.4087], ["N", 0.8333, 0.1667, 0.4087], ["Ga", 0.0, 0.5, 0.3679], ["Ga", 0.1667, 0.8333, 0.3679], ["Ga", 0.0, 0.0, 0.3679], ["Ga", 0.1667, 0.3333, 0.3679], ["Ga", 0.3333, 0.6667, 0.3679], ["Ga", 0.3333, 0.1667, 0.3679], ["Ga", 0.5, 0.5, 0.3679], ["Ga", 0.6667, 0.8333, 0.3679], ["Ga", 0.5, 0.0, 0.3679], ["Ga", 0.6667, 0.3333, 0.3679], ["Ga", 0.8333, 0.6667, 0.3679], ["Ga", 0.8333, 0.1667, 0.3679], ["N", 0.1667, 0.6667, 0.3546], ["N", 0.3333, 1.0, 0.3546], ["N", 0.1667, 0.1667, 0.3546], ["N", 0.3333, 0.5, 0.3546], ["N", 0.5, 0.8333, 0.3546], ["N", 0.5, 0.3333, 0.3546], ["N", 0.6667, 0.6667, 0.3546], ["N", 0.8333, 1.0, 0.3546], ["N", 0.6667, 0.1667, 0.3546], ["N", 0.8333, 0.5, 0.3546], ["N", 0.0, 0.8333, 0.3546], ["N", 1.0, 0.3333, 0.3546], ["H", 0.3333, 1.0, 0.3334], ["H", 0.1667, 0.1667, 0.3334], ["H", 0.3333, 0.5, 0.3334], ["H", 0.5, 0.8333, 0.3334], ["H", 0.6667, 0.6667, 0.3334], ["H", 0.6667, 0.1667, 0.3334], ["H", 0.8333, 0.5, 0.3334], ["H", 0.0, 0.8333, 0.3334], ["H", 1.0, 0.3333, 0.3334], ["Ga", 0.0064, 0.5038, 0.0033], ["Ga", 0.1708, 0.8341, 0.0002], ["Ga", 0.0027, 0.0013, 0.9993], ["Ga", 0.1708, 0.3364, 0.9967], ["Ga", 0.3361, 0.6708, 0.9986], ["Ga", 0.331, 0.1646, 0.998], ["Ga", 0.5018, 0.4991, 0.0], ["Ga", 0.67, 0.8297, 0.0014], ["Ga", 0.5058, 0.0047, 0.0035], ["Ga", 0.6716, 0.335, 0.0011], ["Ga", 0.8348, 0.6636, 0.999], ["Ga", 0.837, 0.1662, 0.0015], ["N", 0.1744, 0.6727, 0.0146], ["N", 0.3355, 0.0028, 0.0139], ["N", 0.167, 0.169, 0.0125], ["N", 0.3358, 0.5035, 0.0122], ["N", 0.5043, 0.8336, 0.0133], ["N", 0.5001, 0.3297, 0.0123], ["N", 0.6698, 0.6632, 0.0139], ["N", 0.8368, 0.9986, 0.0137], ["N", 0.6732, 0.1705, 0.0148], ["N", 0.8359, 0.5016, 0.0144], ["N", 0.0014, 0.8328, 0.012], ["N", 0.0046, 0.3331, 0.0132], ["Ga", 0.1688, 0.6684, 0.0545], ["Ga", 0.3329, 0.001, 0.0541], ["Ga", 0.1668, 0.1677, 0.0532], ["Ga", 0.333, 0.5004, 0.0531], ["Ga", 0.4999, 0.8322, 0.0541], ["Ga", 0.4993, 0.3322, 0.0534], ["Ga", 0.6671, 0.6656, 0.0541], ["Ga", 0.8342, 0.9998, 0.0542], ["Ga", 0.668, 0.1678, 0.0549], ["Ga", 0.8333, 0.5006, 0.0545], ["Ga", 0.9999, 0.8331, 0.0534], ["Ga", 0.0015, 0.3329, 0.0539], ["N", 0.0, 0.5, 0.0674], ["N", 0.1667, 0.8333, 0.0674], ["N", 0.0, 0.0, 0.0674], ["N", 0.1667, 0.3333, 0.0674], ["N", 0.3333, 0.6667, 0.0674], ["N", 0.3333, 0.1667, 0.0674], ["N", 0.5, 0.5, 0.0674], ["N", 0.6667, 0.8333, 0.0674], ["N", 0.5, 0.0, 0.0674], ["N", 0.6667, 0.3333, 0.0674], ["N", 0.8333, 0.6667, 0.0674], ["N", 0.8333, 0.1667, 0.0674], ["Ga", 0.0, 0.5, 0.1082], ["Ga", 0.1667, 0.8333, 0.1082], ["Ga", 0.0, 0.0, 0.1082], ["Ga", 0.1667, 0.3333, 0.1082], ["Ga", 0.3333, 0.6667, 0.1082], ["Ga", 0.3333, 0.1667, 0.1082], ["Ga", 0.5, 0.5, 0.1082], ["Ga", 0.6667, 0.8333, 0.1082], ["Ga", 0.5, 0.0, 0.1082], ["Ga", 0.6667, 0.3333, 0.1082], ["Ga", 0.8333, 0.6667, 0.1082], ["Ga", 0.8333, 0.1667, 0.1082], ["N", 0.1667, 0.6667, 0.1215], ["N", 0.3333, 1.0, 0.1215], ["N", 0.1667, 0.1667, 0.1215], ["N", 0.3333, 0.5, 0.1215], ["N", 0.5, 0.8333, 0.1215], ["N", 0.5, 0.3333, 0.1215], ["N", 0.6667, 0.6667, 0.1215], ["N", 0.8333, 1.0, 0.1215], ["N", 0.6667, 0.1667, 0.1215], ["N", 0.8333, 0.5, 0.1215], ["N", 0.0, 0.8333, 0.1215], ["N", 1.0, 0.3333, 0.1215], ["Ga", 0.1667, 0.6667, 0.1622], ["Ga", 0.3333, 1.0, 0.1622], ["Ga", 0.1667, 0.1667, 0.1622], ["Ga", 0.3333, 0.5, 0.1622], ["Ga", 0.5, 0.8333, 0.1622], ["Ga", 0.5, 0.3333, 0.1622], ["Ga", 0.6667, 0.6667, 0.1622], ["Ga", 0.8333, 1.0, 0.1622], ["Ga", 0.6667, 0.1667, 0.1622], ["Ga", 0.8333, 0.5, 0.1622], ["Ga", 0.0, 0.8333, 0.1622], ["Ga", 1.0, 0.3333, 0.1622], ["N", 0.0, 0.5, 0.1756], ["N", 0.1667, 0.8333, 0.1756], ["N", 0.0, 0.0, 0.1756], ["N", 0.1667, 0.3333, 0.1756], ["N", 0.3333, 0.6667, 0.1756], ["N", 0.3333, 0.1667, 0.1756], ["N", 0.5, 0.5, 0.1756], ["N", 0.6667, 0.8333, 0.1756], ["N", 0.5, 0.0, 0.1756], ["N", 0.6667, 0.3333, 0.1756], ["N", 0.8333, 0.6667, 0.1756], ["N", 0.8333, 0.1667, 0.1756], ["Ga", 0.0, 0.5, 0.2163], ["Ga", 0.1667, 0.8333, 0.2163], ["Ga", 0.0, 0.0, 0.2163], ["Ga", 0.1667, 0.3333, 0.2163], ["Ga", 0.3333, 0.6667, 0.2163], ["Ga", 0.3333, 0.1667, 0.2163], ["Ga", 0.5, 0.5, 0.2163], ["Ga", 0.6667, 0.8333, 0.2163], ["Ga", 0.5, 0.0, 0.2163], ["Ga", 0.6667, 0.3333, 0.2163], ["Ga", 0.8333, 0.6667, 0.2163], ["Ga", 0.8333, 0.1667, 0.2163], ["N", 0.1667, 0.6667, 0.2297], ["N", 0.3333, 1.0, 0.2297], ["N", 0.1667, 0.1667, 0.2297], ["N", 0.3333, 0.5, 0.2297], ["N", 0.5, 0.8333, 0.2297], ["N", 0.5, 0.3333, 0.2297], ["N", 0.6667, 0.6667, 0.2297], ["N", 0.8333, 1.0, 0.2297], ["N", 0.6667, 0.1667, 0.2297], ["N", 0.8333, 0.5, 0.2297], ["N", 0.0, 0.8333, 0.2297], ["N", 1.0, 0.3333, 0.2297], ["H", 0.3333, 1.0, 0.2509], ["H", 0.1667, 0.1667, 0.2509], ["H", 0.3333, 0.5, 0.2509], ["H", 0.5, 0.8333, 0.2509], ["H", 0.6667, 0.6667, 0.2509], ["H", 0.6667, 0.1667, 0.2509], ["H", 0.8333, 0.5, 0.2509], ["H", 0.0, 0.8333, 0.2509], ["H", 1.0, 0.3333, 0.2509], ["Y", 0.4477, 0.5313, 0.7012], ["O", 0.7555, 0.5832, 0.8227], ["Ga", 0.0257, 0.058, 0.8323], ["O", 0.6073, 0.7381, 0.721], ["Y", 0.7063, 0.439, 0.7061], ["Ga", 0.8709, 0.0671, 0.65], ["O", 0.8161, 0.4455, 0.6624], ["O", 0.8676, 0.2021, 0.6236], ["O", 0.5429, 0.9641, 0.8002], ["O", 0.5617, 0.2233, 0.68], ["O", 0.3957, 0.2217, 0.9041], ["O", 0.953, 0.3267, 0.8607], ["O", 0.8253, 0.3391, 0.7187], ["Ga", 0.4953, 0.8253, 0.6378], ["O", 0.4045, 0.7569, 0.7585], ["O", 0.9656, 0.9131, 0.7285], ["Ga", 0.7255, 0.5541, 0.8632], ["O", 0.1639, 0.7848, 0.7259], ["O", 0.5647, 0.576, 0.8567], ["Ga", 0.2196, 0.8589, 0.6919], ["O", 0.9302, 0.4626, 0.8022], ["Ga", 0.1566, 0.9956, 0.9433], ["O", 0.2973, 0.1594, 0.9601], ["Ga", 0.5628, 0.7243, 0.758], ["O", 0.7012, 0.0591, 0.6637], ["Ga", 0.6253, 0.6436, 0.8202], ["O", 0.026, 0.3873, 0.6707], ["O", 0.1512, 0.8375, 0.6208], ["Y", 0.3692, 0.3547, 0.9301], ["O", 0.3066, 0.4875, 0.9052], ["O", 0.4146, 0.9356, 0.9132], ["O", 0.1722, 0.2301, 0.8268], ["Y", 0.4341, 0.8527, 0.8422], ["O", 0.189, 0.3635, 0.9588], ["O", 0.5192, 0.7362, 0.6677], ["O", 0.5164, 0.0197, 0.9653], ["O", 0.701, 0.8174, 0.9637], ["O", 0.6973, 0.4565, 0.764], ["O", 0.1187, 0.9384, 0.6743], ["O", 0.815, 0.8874, 0.6694], ["O", 0.1581, 0.6934, 0.6723], ["O", 0.4044, 0.5274, 0.7473], ["O", 0.0937, 0.1119, 0.7666], ["Ga", 0.2561, 0.5515, 0.7526], ["Ga", 0.6741, 0.1652, 0.947], ["O", 0.7211, 0.4035, 0.876], ["O", 0.8651, 0.7304, 0.8729], ["Ga", 0.6884, 0.7229, 0.6508], ["O", 0.8951, 0.6263, 0.7135], ["O", 0.0169, 0.5224, 0.6195], ["Ga", 0.8631, 0.4951, 0.9473], ["O", 0.5165, 0.5024, 0.9621], ["Y", 0.0346, 0.5308, 0.7058], ["Ga", 0.8292, 0.9875, 0.9465], ["Ga", 0.3276, 0.3279, 0.6362], ["O", 0.8153, 0.1339, 0.9632], ["Ga", 0.2013, 0.2737, 0.791], ["Y", 0.162, 0.51, 0.9341], ["O", 0.1967, 0.866, 0.9617], ["Ga", 0.1584, 0.6829, 0.6357], ["O", 0.7841, 0.6499, 0.6241], ["Ga", 0.6017, 0.9847, 0.8982], ["O", 0.6619, 0.0309, 0.8606], ["O", 0.7539, 0.9603, 0.9129], ["O", 0.3306, 0.6158, 0.8467], ["O", 0.3029, 0.0892, 0.7212], ["Ga", 0.9956, 0.7609, 0.7384], ["Ga", 0.6665, 0.6526, 0.9444], ["Y", 0.7364, 0.8268, 0.8769], ["Ga", 0.2616, 0.1063, 0.7566], ["O", 0.6375, 0.5575, 0.6711], ["O", 0.3607, 0.2773, 0.7757], ["Ga", 0.8924, 0.4293, 0.881], ["O", 0.0662, 0.9168, 0.8256], ["O", 0.996, 0.9951, 0.9592], ["Ga", 0.685, 0.472, 0.6418], ["Ga", 0.6019, 0.1447, 0.6499], ["O", 0.5123, 0.3992, 0.723], ["Ga", 0.828, 0.5469, 0.7909], ["O", 0.5035, 0.9917, 0.6245], ["O", 0.8795, 0.0973, 0.8174], ["O", 0.9441, 0.4572, 0.918], ["O", 0.5689, 0.6034, 0.7848], ["O", 0.3274, 0.9535, 0.8623], ["Y", 0.1162, 0.5216, 0.8336], ["Ga", 0.4374, 0.9347, 0.7684], ["Y", 0.609, 0.9083, 0.7003], ["O", 0.2005, 0.7499, 0.8206], ["Ga", 0.9105, 0.3722, 0.6435], ["O", 0.9757, 0.7301, 0.7766], ["O", 0.2127, 0.4672, 0.7104], ["Ga", 0.1362, 0.9855, 0.6373], ["O", 0.0806, 0.5296, 0.7504], ["O", 0.5617, 0.0608, 0.7375], ["O", 0.0221, 0.5324, 0.9664], ["O", 0.6282, 0.6354, 0.9087], ["O", 0.6469, 0.8187, 0.6212], ["O", 0.3114, 0.3498, 0.6728], ["Ga", 0.7684, 0.1777, 0.7359], ["Ga", 0.5187, 0.4381, 0.7612], ["Ga", 0.4619, 0.1036, 0.7084], ["O", 0.297, 0.1472, 0.6238], ["O", 0.1574, 0.9453, 0.9074], ["O", 0.0436, 0.5992, 0.8677], ["O", 0.7393, 0.8944, 0.7706], ["O", 0.0196, 0.1347, 0.6767], ["O", 0.1848, 0.3425, 0.6216], ["Ga", 0.8507, 0.1404, 0.8549], ["O", 0.4124, 0.9397, 0.688], ["Ga", 0.7112, 0.9627, 0.8037], ["O", 0.8127, 0.049, 0.7209], ["Ga", 0.3607, 0.8721, 0.9479], ["Y", 0.0883, 0.8129, 0.8654], ["Ga", 0.9055, 0.0214, 0.7515], ["Ga", 0.4247, 0.5986, 0.8773], ["Ga", 0.9768, 0.9602, 0.6918], ["O", 0.6571, 0.8178, 0.8294], ["O", 0.8797, 0.2005, 0.7659], ["O", 0.818, 0.631, 0.9595], ["O", 0.2864, 0.9682, 0.7761], ["Ga", 0.3517, 0.0503, 0.8945], ["O", 0.3241, 0.7005, 0.621], ["O", 0.7092, 0.3336, 0.9629], ["Ga", 0.1338, 0.8406, 0.7994], ["O", 0.3277, 0.698, 0.9599], ["O", 0.6776, 0.1656, 0.9107], ["O", 0.9333, 0.0322, 0.8658], ["Ga", 0.1407, 0.3265, 0.683], ["O", 0.5112, 0.7929, 0.8829], ["O", 0.9874, 0.0028, 0.6234], ["O", 0.6473, 0.2984, 0.6232], ["O", 0.5025, 0.4562, 0.6221], ["Ga", 0.9854, 0.3843, 0.7752], ["O", 0.17, 0.4231, 0.7863]]}, "definitions": "The barrier for holes is the channel's valence edge less the insulator's, and that for electrons is the insulator's conduction edge less the channel's. By our own rule, the glass's valence edge passes over one filled level for every 20 anions, which in oxides usually puts it 0.2 to 0.7 eV under the highest, and with nitrogen can put it further. Its conduction edge passes over up to as many empty levels that are spread over fewer than ten atoms.", "run_times": ["r²SCAN and HSE06 on the channel's crystal (4 atoms): 11 s on 16 vCPUs (Intel Xeon).", "melt, quench and vibrations of the glass with PET-MAD, 6 runs (115 atoms): 2,628 to 3,649 s each on 4 vCPUs (AMD EPYC).", "r²SCAN relaxation of the glass in the DFT code, 6 runs (115 atoms): 201 to 495 s each on 16 vCPUs (AMD EPYC).", "levels of the glass in the DFT code, once with HSE06 and twice with dielectric-dependent PBE0, 6 runs (115 atoms): 337 to 720 s each on 16 vCPUs (AMD EPYC, Intel Xeon).", "melt and quench of the insulator on the channel with PET-MAD, 10 runs (302 atoms): 763 to 1,830 s each on 16 vCPUs (AMD EPYC, Intel Xeon).", "r²SCAN relaxation of the stack in the DFT code, 10 runs (392 atoms): 367 to 997 s each on 16 vCPUs (Intel Xeon)."]}